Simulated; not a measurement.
{"formula": "La2C3", "space_group": "I-43d", "property": "plasma frequency and Fermi velocity", "method": {"name": "r²SCAN", "program": "The DFT code and BoltzTraP2 26.3.1", "known_error": "In our tests on 28 metals, its plasma frequencies missed the measured ones by 13% in the median and were mostly too high, most of all in the magnets Fe and FeSn, at 1.7 and 2.6 times the measured."}, "notes": ["BoltzTraP2 interpolated the bands from 72 irreducible k-points. The sums over the Fermi surface are at 300 K, without spin–orbit coupling. The plasma frequency is Drude's, unscreened. All electrons are taken to have one mean free path λ, which isn't calculated. Correlations that make electrons heavier are left out."], "values": {"plasma_frequency_eV": 1.29, "rms_fermi_velocity_1e5_m_per_s": 1.51, "resistivity_times_mean_free_path_1e-16_ohm_m2": 48.5}, "structure": {"cell": {"a": 8.835}, "sites": [["La", "16c", 0.0521, 0.0521, 0.0521], ["C", "24d", 0.3004, 0, 0.25]], "relaxed_in": "r²SCAN", "starting_structure": "a measured one from the Crystallography Open Database"}, "ground_state": {"method": "r²SCAN", "program": "dft", "energy_above_hull_meV_per_atom": 14, "magnetic_order": "none"}, "run_times": {"this_property": ["r²SCAN single point with band energies (20 atoms, 5×5×5 k-mesh, bands at 16 k-points): 27 s on 4 vCPUs (AMD EPYC).", "r²SCAN single point with band energies, 4 runs (20 atoms, 5×5×5 k-mesh): from 13 s (bands at 35 k-points) to 54 s (bands at 320 k-points) on 16 vCPUs (AMD EPYC), summing to 2.3 min.", "BoltzTraP2, band interpolation and Boltzmann transport, 3 runs (20 atoms, 10 bands): from 4 s (16 irreducible k-points) to 5 s (72 irreducible k-points) on 4 vCPUs (AMD EPYC), summing to 13 s.", "Together these used 40 vCPU-minutes."]}}